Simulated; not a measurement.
{"formula": "Ca5Pd2Au", "space_group": "I4/mcm", "property": "Bader charges", "method": {"name": "r²SCAN, with Bader's analysis of the density", "program": "our DFT code", "known_error": "In our tests on over 100 crystals, our DFT code's and VASP's mean charges of an element differed by 0.01 e in the median, and by about 0.3 e at most, in perchlorates, where our DFT code's match a calculation with all the electrons."}, "notes": ["A Bader charge is not an oxidation state: in a salt it's usually smaller, and in an alloy it also counts how the atoms share the space.", "Our own script averages the atoms' charges, and gives any maximum of the density on a bond between two like atoms of a non-metal or metalloid to those atoms.", "Electrons between the atoms, as in an electride, count as an atom's unless the density has a maximum there.", "The values leave out spin–orbit coupling."], "values": {"mean_charges_e": {"Ca": 1.27, "Pd": -1.88, "Au": -2.49}, "mean_basin_volumes_Å3": {"Ca": 16.6, "Pd": 36.9, "Au": 54.0}, "electrons_outside_the_atoms_per_formula_unit": 0.09}, "structure": {"cell": {"a": 7.674, "c": 14.467}, "sites": [["Ca", "4c", 0, 0, 0], ["Ca", "16l", 0.1705, 0.6705, 0.1404], ["Pd", "8h", 0.3742, 0.8742, 0], ["Au", "4a", 0, 0, 0.25]], "relaxed_in": "r²SCAN", "starting_structure": "a calculated one from the Alexandria database"}, "ground_state": {"method": "r²SCAN", "program": "our DFT code", "energy_above_hull_meV_per_atom": 0, "magnetic_order": "none"}, "notes_on_the_results": {"notes": ["The density has maxima away from the nuclei, whose 0.09 electrons per formula unit belong to no atom."]}, "run_times": {"this_property": ["Our DFT code, r²SCAN single point with Bader charges (16 atoms, 200 k-points): 29 s on 4 vCPUs (Intel Xeon)."]}}